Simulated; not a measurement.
{"formula": "Nb4SnC2P", "space_group": "P-6m2", "property": "surface energy and work function", "of": {"face": "(0 0 0 1)", "terminations": ["Sn, with Nb at 2.33 Å beneath it as cut", "Nb, with C at 1.09 Å beneath it as cut"]}, "method": {"name": "r²SCAN on a slab", "program": "dft", "known_error": "In our r²SCAN tests, work functions were 0.2 eV too low on average and up to 0.7 (37 faces of 16 crystals), and five elements' mean surface energies within 21% of measurement; compounds' are untested."}, "notes": ["The surface stress is rough: in our test on one face of a metal, it went from 0.8 to 1.9 N/m with the mesh and the thickness.", "The cut breaks 32.2 Nb–Sn (3.00 Å) bonds per nm², for the two new faces together.", "The slab's two sides differ, so its energy and stress are their means, and any pair of numbers is in the order of the terminations.", "The slab is bare and stoichiometric. A learned potential (PET-OMat) chose its cut and starting positions, from which r²SCAN relaxed it, with its middle held. A reconstruction may have been missed, and no other thickness was tried.", "The values leave out spin–orbit coupling.", "The remaining notes are on the crystal's structure and ground state.", "r²SCAN puts grey tin, the reference for Sn, about 0.1 eV per atom too far below white tin, the metal (against the real difference in Mehl et al., arXiv:2010.07168). So a metal's formation energy can be about 0.1 eV too high for each Sn atom, as our fit to measured intermetallics also finds, with a wide scatter. That changes its energy above the hull only where elemental Sn is a competing phase."], "values": {"mean_surface_energy_J_per_m2": 1.65, "work_function_eV": [5.08, 4.45], "mean_tensile_surface_stress_averaged_over_directions_N_per_m": 3.1, "outer_atoms_move_out_from_slab_middle_A": [{"Sn": 0.2}, {"Nb": -0.03}]}, "structure": {"cell": {"a": 3.281, "c": 12.711}, "sites": [["Nb", "2g", 0, 0, 0.364], ["Nb", "2h", "1/3", "2/3", 0.1834], ["Sn", "1a", 0, 0, 0], ["C", "2i", "2/3", "1/3", 0.2692], ["P", "1d", "1/3", "2/3", 0.5]], "relaxed_in": "r²SCAN", "starting_structure": "a calculated one from the Open Quantum Materials Database", "slab": {"atoms": 8, "thickness_A": 12.7, "surface_cell": {"a": 3.28, "b": 3.28, "gamma": 120.0}}}, "ground_state": {"method": "r²SCAN", "program": "dft", "energy_above_hull_meV_per_atom": 13, "magnetic_order": "none"}, "run_times": {"this_property": ["The learned potential PET-OMat, first guess at the structure, which DFT may not use (8 atoms): 11 s on 4 vCPUs (AMD EPYC).", "The learned potential PET-OMat, screening and relaxations of candidate slabs, 3 runs (at most 112 atoms): from 51 s (1 face) to 2.3 min (13 faces) on 16 vCPUs (Intel Xeon), summing to 4.2 min.", "r²SCAN relaxation in a fixed cell (8 atoms, 121 k-points, cell with vacuum, 5 steps): 17 s on 4 vCPUs (Intel Xeon).", "r²SCAN relaxation in a fixed cell, 2 runs (32 atoms, 33 k-points, cell with vacuum): 54 s (7 steps) and 76 s (6 steps) on 16 vCPUs.", "r²SCAN single point, 4 runs (8 atoms): from 26 s (289 k-points, cell with vacuum) to 3.5 min (2,040 k-points) on 4 vCPUs (Intel Xeon), summing to 6.5 min.", "r²SCAN single point, 2 runs (32 atoms, 85 k-points, cell with vacuum): 46 to 54 s each on 16 vCPUs (AMD EPYC).", "Together these used 2.6 vCPU-hours.", "These runs were for 3 cuts of its faces together."]}}